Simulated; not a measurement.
{"formula": "MnPdAu2", "space_group": "P4/mmm", "property": "relaxed structure and formation energy", "method": {"name": "r²SCAN", "program": "our DFT code", "known_error": "On magnetic metals in our tests, it missed measured formation enthalpies by 0.08 eV per atom and volumes by 2% on average. Its competing phases and elements may have used any of our builds. Put on one zero, their energies agreed within 0.13 meV per atom in nine of ten, but about one magnetic run in fifty ended in another state."}, "notes": ["A learned potential took the relaxation's first steps, and DFT finished it. No distortion of lower symmetry was looked for, except any that an order of spins or orbitals brings, so the crystal may be unstable against one.", "The values with spin–orbit coupling rest on a further run, with no atom moved and the spins started along c. All the others leave it out. In our tests on six compounds, our DFT code and VASP differed by 0.01 eV per atom on average in the coupling's effect on the formation energy.", "The hull is built from a list of measured and predicted phases of these elements, in the same method. Most of those were relaxed by a learned potential and then loosely by DFT, which in a few left the potential's cell as it was.", "In our tests the cohesive energies of 22 transition metals missed by 0.4 eV per atom on average, and a compound carries its elements' errors in proportion.", "The states at the Fermi level are averaged over about 0.1 eV.", "The formation energy is relative to antiferromagnetic δ-Mn (lower in r²SCAN than its usual form), fcc Pd (ferromagnetic in r²SCAN, unlike the real metal; the moments lower that metal by about 10 meV per Pd atom) and fcc Au.", "r²SCAN can give a metal moments that are too large, or that the real one lacks, and can choose the wrong order."], "values": {"formation_energy_eV_per_atom": -0.294, "energy_above_hull_meV_per_atom": 51, "cohesive_energy_eV_per_atom": 3.84, "band_gap_eV": 0.0, "states_at_fermi_level_per_eV_per_atom": 0.28, "unenhanced_sommerfeld_coefficient_mJ_per_K2_per_mol_of_atoms": 0.67, "density_g_per_cm3": 14.09, "volume_Å3_per_atom": 16.36, "magnetic_order": "ferromagnetic", "kind_of_order_is_decided_in_this_method": true, "net_moment_μB_per_formula_unit": 4.45, "formation_energy_with_spin_orbit_eV_per_atom": -0.307, "band_gap_with_spin_orbit_eV": 0.0, "states_at_fermi_level_with_spin_orbit_per_eV_per_atom": 0.28, "dimensions_of_bonding": 3, "is_polar": false, "nearest_neighbours_Å": {"Au–Au": 2.77, "Mn–Au": 2.78, "Pd–Au": 2.8}, "neighbours": {"Mn": "8 Au at 2.78 Å and 2 Pd at 2.82 Å", "Pd": "8 Au at 2.80 Å and 2 Mn at 2.82 Å", "Au": "2 Au at 2.77 and 2.86 Å, 4 Mn at 2.78 Å and 4 Pd at 2.80 Å"}, "shortest_distances_of_other_pairs_Å": {"Mn–Mn": 3.41, "Pd–Pd": 3.41}, "lowest_mixture_of_other_formulas": [{"formula": "Mn2Pd3Au3", "space_group": "Cmmm", "share_of_atoms": 0.667, "formation_energy_eV_per_atom": -0.396, "structure_is_from": "our own calculations"}, {"formula": "MnAu4", "space_group": "I4/m", "share_of_atoms": 0.208, "formation_energy_eV_per_atom": -0.199, "structure_is_from": "the Materials Project"}, {"formula": "MnAu2", "space_group": "I4/mmm", "share_of_atoms": 0.125, "formation_energy_eV_per_atom": -0.299, "structure_is_from": "the Materials Project"}], "energy_above_that_mixture_meV_per_atom": 48}, "structure": {"cell": {"a": 3.409, "c": 5.63}, "sites": [["Mn", "1a", 0, 0, 0], ["Pd", "1b", 0, 0, 0.5], ["Au", "2h", 0.5, 0.5, 0.2463]], "relaxed_in": "r²SCAN", "before_relaxation": {"source": "a calculated one from the Alexandria database", "space_group": "P4/mmm", "cell": {"a": 3.448, "c": 5.618}, "sites": [["Mn", "1a", 0, 0, 0], ["Pd", "1b", 0, 0, 0.5], ["Au", "2h", 0.5, 0.5, 0.2456]]}}, "notes_on_the_results": {"notes": ["The crystal lies 51 meV per atom above another structure of this formula, one from OQMD in space group I-4m2. That structure has a formation energy of −0.345 eV per atom and 16.2 Å³ per atom, and is listed with 4 atoms in its primitive cell. On its own mesh of k-points, that structure's gap is zero in r²SCAN."]}, "run_times": {"relaxation_and_ground_state": ["The learned potential PET-OMat, first guess at the structure, which DFT may not use (4 atoms): 8 s on 4 vCPUs (AMD EPYC).", "Our DFT code, r²SCAN single point, 10 runs (spin-polarised): from 6 s (4 atoms, 640 k-points, light settings) to 29 s (8 atoms, 384 k-points, light settings) on 4 vCPUs, summing to 2.5 min.", "Our DFT code, r²SCAN single point, 2 runs (spin-polarised): 23 s (8 atoms, 1,568 k-points) and 26 s (16 atoms, 160 k-points, light settings) on 16 vCPUs (Intel Xeon).", "Our DFT code, r²SCAN relaxation (4 atoms, 576 k-points, spin-polarised, 7 steps): 32 s on 4 vCPUs (Intel Xeon).", "Our DFT code, r²SCAN relaxation (4 atoms, 3,136 k-points, spin-polarised, 5 steps): 28 s on 16 vCPUs (Intel Xeon).", "Our DFT code, r²SCAN single point with band energies (4 atoms, 3,136 k-points, bands at 288 k-points, spin-polarised): 18 s on 16 vCPUs (Intel Xeon).", "Our DFT code, r²SCAN single point with density of states (4 atoms, 2,250 k-points, spin-polarised): 39 s on 4 vCPUs (Intel Xeon).", "Our DFT code, r²SCAN+SOC single point with density of states (4 atoms, 2,250 k-points): 42 s on 16 vCPUs (Intel Xeon).", "Together these used 52 vCPU-minutes."]}}